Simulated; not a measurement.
{"formula": "PdP2O7", "space_group": "P2_1/c", "property": "band gap", "method": {"name": "HSE06, without phonons or spin–orbit coupling, but for the values that name the coupling", "program": "dft", "known_error": "We have no test on such crystals, and in our tests on nine compounds of Pd, Pt or Ir without moments, none an oxide, fluoride or chloride, HSE06 missed the measured gap by 0.3 eV on average, either way."}, "notes": ["If this gap lies between the filled and the empty d levels of Pd, excitations within that shell can absorb light far below it."], "values": {"band_gap_eV": 2.62, "gap_type": "direct", "valence_top_at": "Γ", "conduction_bottom_at": "Γ", "least_direct_gap_eV": 2.62, "band_gap_with_spin_orbit_eV": 2.63}, "structure": {"cell": {"a": 7.101, "b": 7.869, "c": 9.391, "beta": 113.19}, "sites": [["Pd", "2a", 0, 0, 0], ["Pd", "2d", 0.5, 0, 0.5], ["P", "4e", 0.0676, 0.1782, 0.3199], ["P", "4e", 0.3453, 0.747, 0.2078], ["O", "4e", 0.0576, 0.1866, 0.1544], ["O", "4e", 0.1226, 0.1412, 0.8829], ["O", "4e", 0.1513, 0.6301, 0.1821], ["O", "4e", 0.199, 0.0352, 0.4207], ["O", "4e", 0.277, 0.5996, 0.6011], ["O", "4e", 0.4472, 0.7142, 0.8809], ["O", "4e", 0.5007, 0.6372, 0.1761]], "relaxed_in": "r²SCAN", "starting_structure": "a guess, made by putting other elements into another crystal's structure, and relaxing or resizing it with learned potentials"}, "ground_state": {"method": "r²SCAN", "program": "dft", "energy_above_hull_meV_per_atom": 0, "band_gap_eV": 1.31, "magnetic_order": "none"}, "notes_on_the_results": {"notes": ["The gap with spin–orbit coupling is HSE06's, plus the 0.01 eV that the coupling adds to the gap in r²SCAN on this structure."]}, "run_times": {"this_property": ["HSE06 single point with band energies (40 atoms, 30 k-points, bands at 8 k-points): 40 s on 32 vCPUs (AMD EPYC).", "r²SCAN+SOC single point with band energies (40 atoms, 24 k-points, with a search for the band edges over many further k-points): 38 s on 16 vCPUs (Intel Xeon).", "Together these used 31 vCPU-minutes.", "Of these, the runs added for a study of the band edges with spin–orbit coupling (methods run: r²SCAN+SOC) used 10 vCPU-minutes.", "A calculation may also rest on runs that weren't added for it."]}}